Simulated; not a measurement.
{"formula": "NiRh6Ir2", "space_group": "P-1", "property": "band gap", "method": {"name": "HSE06, without phonons or spin–orbit coupling", "program": "dft", "known_error": "In our tests HSE06 closed several narrow gaps, of up to 0.3 eV, and an optical one of 0.75 eV. A zero can also be false where the real crystal has a lower symmetry."}, "notes": ["The remaining notes are on the crystal's structure and ground state.", "r²SCAN can give a metal moments that are too large, or that the real one lacks, and can choose the wrong order."], "caution": "The crystal's structure or ground state is in some doubt; see the notes after the results.", "values": {"band_gap_eV": 0.0}, "structure": {"cell": {"a": 4.646, "b": 4.653, "c": 6.709, "alpha": 96.59, "beta": 96.65, "gamma": 119.94}, "sites": [["Ni", "1a", 0, 0, 0], ["Rh", "2i", 0.1117, 0.4395, 0.3296], ["Rh", "2i", 0.2197, 0.2184, 0.6708], ["Rh", "2i", 0.3356, 0.6724, 0.9984], ["Ir", "2i", 0.4374, 0.1069, 0.3301]], "relaxed_in": "r²SCAN", "starting_structure": "a calculated one from the Alexandria database"}, "ground_state": {"method": "r²SCAN", "program": "dft", "energy_above_hull_meV_per_atom": 54, "band_gap_eV": 0.0, "band_gap_with_spin_orbit_eV": 0.0, "magnetic_order": "ferromagnetic", "kind_of_order_is_decided_in_this_method": false}, "notes_on_the_results": {"notes": ["Neither spin has a gap at the Fermi level in HSE06.", "The remaining notes are on the crystal's structure and ground state.", "The magnetic order is undecided, since the lowest states are too close to rank with confidence."]}, "run_times": {"this_property": ["HSE06 single point with band energies (9 atoms, 144 k-points, bands at 12 k-points, spin-polarised): 1.8 min on 16 vCPUs (AMD EPYC).", "HSE06 single point (9 atoms, 144 k-points, spin-polarised): 68 s on 16 vCPUs (AMD EPYC).", "Together these used 47 vCPU-minutes."]}}